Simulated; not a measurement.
{"reaction": "InH2(vinyl) → InH3 + C2H2", "what": "β-Hydride elimination from vinyl in dihydrido(vinyl)indium, in the gas", "ligands": {"vinyl": "vinyl"}, "about": "Each species is calculated as one uncharged molecule in vacuum, in its lowest form found, whatever its form in a real solid, liquid or vapour. Molecules are chosen to fill series, and some have never been made.", "series": ["β-Hydride elimination from vinyl in MH2(vinyl), in the gas", "β-Hydride elimination from X in InH2X, in the gas", "β-Hydride elimination from vinyl in In(vinyl)Z2, in the gas"], "method": {"program": "The DFT code, in Gaussian basis sets, with all electrons and scalar relativity (X2C).", "structures": "Shapes, conformers and spins were searched with the learned potential OrbMol-v2. The lowest few of each spin were then relaxed in PBE0-D3(BJ), which also gave the harmonic vibrations. That used x2c-TZVPPall on C and H, and the energies' basis on other atoms.", "energies": "Single points on those structures, each with a search for lower electronic states, in x2c-TZVPPall (quadruple zeta from K on) with added diffuse functions, and with no counterpoise correction. Open shells are unrestricted, and so is a singlet where that lowers it. Each species has the spin that is lowest in ωB97M-V, which is the main method. ωB97M(2) is a double hybrid.", "CCSD(T)": "On restricted Hartree–Fock orbitals, in x2c-TZVPPall, plus MP2's change on going to x2c-QZVPPall with added diffuse functions. Hf to Hg instead have cc-pwCVTZ-PP and cc-pwCVQZ-PP, with core potentials. The valence is correlated, with any shells just under it, and the rest is frozen. It isn't extrapolated to a complete basis.", "thermal_terms": "An ideal gas at 1 bar, of rigid rotors with PBE0-D3(BJ)'s unscaled harmonic vibrations. The entropy of modes under about 100 cm⁻¹ is damped by Grimme's formula. Only one conformer counts, so entropies and free energies of floppy molecules are rough. All the methods share these terms, and the spin–orbit shift.", "charges_and_bond_orders": "Intrinsic charges and spin populations come from the DFT code's own form of intrinsic atomic orbitals, and bond orders are Wiberg–Mayer indices in similar orbitals.", "spin_orbit_coupling": "Its shift is that of self-consistent two-component PBE0, in a triple-zeta basis with spin–orbit core potentials on heavy atoms. A light degenerate radical has its first-order lowering instead, and a free F, Cl or Br atom has its hydride's shift plus that lowering (an atom's from the DFT code's built-in PBE atom)."}, "check_against_measurements": "This kind of step is unchecked, as the check had no such case. On 16 measured enthalpies of reductive elimination (of H2, CH4, SiH4 or a halogen, mostly from groups 13 and 14), ωB97M-V is off by a mean of 11 kJ/mol (3.7%), and passes the marks that were set beforehand.", "check_of_the_search": "Of 139 random reactions that were searched again, with 2.5 times the effort and other random starts, 0 of 263 species and 2 of 32 saddles came out over 4 kJ/mol lower. The largest fall in a barrier was 41 kJ/mol (13%). The reaction enthalpies moved by a mean of 0.1 kJ/mol (0.04%). That leaves out 1 whose repeat hadn't ended.", "products_less_reactants": {"enthalpy_at_298_K_kJ_per_mol": {"ωB97M-V": 157.4, "PBE0-D3(BJ)": 176.4, "r²SCAN-D4": 167.7, "ωB97M(2)": 155.6, "CCSD(T)": 155.2}, "agreement": "The 5 values agree on its sign. They span 21 kJ/mol, or 13% of ωB97M-V's.", "its_parts_kJ_per_mol": {"ωB97M-V electronic energy": 177.1, "spin–orbit shift": 0.0, "PBE0-D3(BJ) zero-point energy": -24.0, "heating to 298 K": 4.3}, "PBE0-D3(BJ)_entropy_at_298_K_J_per_mol_K": 119, "ωB97M-V_Gibbs_energy_at_1_bar_kJ_per_mol": {"298 K": 122, "500 K": 97, "700 K": 73}, "D3(BJ)_dispersion's_part_of_PBE0's_value_kJ_per_mol": 5.8}, "barrier": {"path": "One step, in the reactant's spin, in which a hydrogen moves from the ligand's β carbon to the centre, through a four-membered ring. No other mechanism was searched, and one may be faster.", "search": "It's the lowest found in 16 tries with the learned potential OrbMol-v2, refined in PBE0-D3(BJ). It was followed downhill to both sides in PBE0-D3(BJ) too.", "check_against_measurements": "This reaction counts as unchecked, as the check had too few cases like it. A check on 9 measured activation energies (of β-hydride elimination from alkyls of B, Al and Ga, and of the decay of SiH4, Si2H6 and GeH4) missed its marks, as only 5 gave a saddle in PBE0. With ωB97M-V added for such saddles, 9 of the same cases give one, and ωB97M-V is off by a mean of 10 kJ/mol (6.3%), and most on Si2H6, whose saddle lies under its products. Its changes between like molecules are 83% off, and too few are clear for a verdict.", "from_the_separate_reactants_to_the_saddle_without_tunnelling": {"enthalpy_at_298_K_kJ_per_mol": {"ωB97M-V": 210.0, "PBE0-D3(BJ)": 211.7, "r²SCAN-D4": 197.1, "ωB97M(2)": 210.6, "CCSD(T)": 211.1}, "agreement": "The 5 values agree on its sign. They span 15 kJ/mol, or 7% of ωB97M-V's.", "its_parts_kJ_per_mol": {"ωB97M-V electronic energy": 228.4, "spin–orbit shift": 0.2, "PBE0-D3(BJ) zero-point energy": -18.1, "heating to 298 K": -0.5}, "PBE0-D3(BJ)_entropy_at_298_K_J_per_mol_K": -7, "ωB97M-V_Gibbs_energy_at_1_bar_kJ_per_mol": {"298 K": 212, "500 K": 213, "700 K": 213}, "D3(BJ)_dispersion's_part_of_PBE0's_value_kJ_per_mol": -0.7}, "saddle_in_PBE0-D3(BJ)": {"imaginary_wavenumber_cm⁻¹": 883, "breaking": [{"bond": "C–H", "length_Å": 1.803, "order": 0.25}, {"bond": "In–C", "length_Å": 2.38, "order": 0.42}], "forming": [{"bond": "In–H", "length_Å": 1.83, "order": 0.61}], "moving_hydrogen's_intrinsic_charge_e": -0.14, "centre's_intrinsic_charge_e": 0.52, "atoms_Å": "In 0.000 0.000 0.000; H -1.088 1.310 0.058; H 1.560 -0.379 0.571; C -1.263 -2.122 -0.470; C -1.317 -1.840 0.738; H -1.439 -2.671 -1.372; H -0.333 -0.980 -1.510; H -1.680 -2.114 1.708"}}, "rates": {"method": "Transition-state theory for this one path, with no tunnelling or recrossing. It's capped where the step or its reverse would outrun the collisions of hard spheres 5 Å across. It's the forward rate alone, in the high-pressure limit, so a small molecule at a reactor's pressure can be far slower, and a surface far faster. The rates aren't checked against measurements, and an error of 10 kJ/mol changes one 8-fold at 300 °C. The methods share their entropies, whose error can be tenfold too, and isn't in the spread.", "200 °C": {"log10_of_the_rate_per_s": {"ωB97M-V": -10.5, "PBE0-D3(BJ)": -10.7, "r²SCAN-D4": -9.1, "ωB97M(2)": -10.6, "CCSD(T)": -10.6}, "spread_across_methods_in_powers_of_ten": 1.6, "in_ωB97M-V": {"set_by": "the saddle", "ΔH_kJ_per_mol": 211, "log10_of_the_prefactor_of_exp(−ΔH/RT)_per_s": 12.8}}, "300 °C": {"log10_of_the_rate_per_s": {"ωB97M-V": -6.3, "PBE0-D3(BJ)": -6.5, "r²SCAN-D4": -5.2, "ωB97M(2)": -6.4, "CCSD(T)": -6.4}, "spread_across_methods_in_powers_of_ten": 1.3, "in_ωB97M-V": {"set_by": "the saddle", "ΔH_kJ_per_mol": 211, "log10_of_the_prefactor_of_exp(−ΔH/RT)_per_s": 12.9}}, "400 °C": {"log10_of_the_rate_per_s": {"ωB97M-V": -3.4, "PBE0-D3(BJ)": -3.5, "r²SCAN-D4": -2.4, "ωB97M(2)": -3.4, "CCSD(T)": -3.5}, "spread_across_methods_in_powers_of_ten": 1.1, "in_ωB97M-V": {"set_by": "the saddle", "ΔH_kJ_per_mol": 211, "log10_of_the_prefactor_of_exp(−ΔH/RT)_per_s": 13.0}}}, "species": [{"species": "InH2(vinyl)", "name": "dihydrido(vinyl)indium", "formula": "C2H5In", "spin": "singlet", "starts_relaxed": {"by the learned potential": 32, "by DFT, until clearly higher": 3}, "in_PBE0-D3(BJ)": {"bonds_to_the_centre": [{"ligand": "H", "count": 2, "distances_Å": {"In–H": 1.725}, "bond_order": 0.93, "relaxed_force_constant_N_per_m": 188, "ligand's_intrinsic_charge_e": -0.18}, {"ligand": "vinyl", "count": 1, "distances_Å": {"In–C": 2.136}, "bond_order": 0.88, "relaxed_force_constant_N_per_m": 208, "ligand's_intrinsic_charge_e": -0.3}], "angles_degrees": {"C–In–H": [116, 122], "H–In–H": [122]}, "centre's_charge_e": {"intrinsic": 0.67, "Bader": 1.16}, "dipole_moment_D": 0.63, "highest_filled_level_eV": -7.6, "orbital_gap_eV": 5.81, "zero_point_energy_kJ_per_mol": 138.9, "entropy_at_298_K_J_per_mol_K": 310, "strongest_harmonic_infrared_bands_[cm⁻¹,km/mol]": [[516, 103], [545, 151], [600, 118], [1799, 215], [1810, 221]], "atoms_Å": "In 0.000 0.000 0.000; H -0.532 1.238 1.077; H 1.396 0.189 -1.003; C -0.606 -2.810 -1.008; C -1.031 -1.863 -0.173; H -1.116 -3.767 -1.111; H 0.274 -2.680 -1.632; H -1.920 -2.073 0.417"}}, {"species": "InH3", "name": "indium trihydride", "formula": "H3In", "spin": "singlet", "starts_relaxed": {"by the learned potential": 16, "by DFT, until clearly higher": 3}, "in_PBE0-D3(BJ)": {"bonds_to_the_centre": [{"ligand": "H", "count": 3, "distances_Å": {"In–H": 1.725}, "bond_order": 0.94, "relaxed_force_constant_N_per_m": 189, "ligand's_intrinsic_charge_e": -0.18}], "angles_degrees": {"H–In–H": [120]}, "centre's_charge_e": {"intrinsic": 0.55, "Bader": 1.1}, "dipole_moment_D": 0.0, "highest_filled_level_eV": -8.17, "orbital_gap_eV": 6.27, "zero_point_energy_kJ_per_mol": 43.5, "entropy_at_298_K_J_per_mol_K": 229, "strongest_harmonic_infrared_bands_[cm⁻¹,km/mol]": [[603, 333], [622, 185], [1812, 604]], "atoms_Å": "In 0.000 0.000 0.000; H -1.164 -0.651 -1.095; H 1.631 -0.562 -0.040; H -0.467 1.212 1.135"}}, {"species": "C2H2", "name": "acetylene", "formula": "C2H2", "smiles": "C#C", "spin": "singlet"}], "run_times": ["search over shapes, conformers and spins, with the learned potential OrbMol-v2, 3 runs (4 to 8 atoms): 14 to 39 s each on 4 vCPUs (AMD EPYC).", "PBE0-D3(BJ) relaxations and vibrations, in the DFT code, 3 runs (4 to 8 atoms): 8 to 200 s each on 4 vCPUs (AMD EPYC).", "single points in four functionals, with PBE0's charges and bond orders, in the DFT code, 4 runs (4 to 8 atoms): 18 to 52 s each on 4 vCPUs (AMD EPYC).", "PBE0 single points without and with spin–orbit coupling, in the DFT code, 4 runs (4 to 8 atoms): 5 to 7 s each on 4 vCPUs (AMD EPYC).", "CCSD(T) in a triple-zeta basis, and MP2 in a quadruple-zeta one, in the DFT code, 2 runs (8 atoms): 19 to 21 s each on 8 vCPUs (AMD EPYC).", "CCSD(T) in a triple-zeta basis, and MP2 in a quadruple-zeta one, in the DFT code, 2 runs (4 atoms): 8 to 9 s each on 4 vCPUs (AMD EPYC).", "search for the saddle point, with the learned potential OrbMol-v2 (8 atoms): 73 s on 4 vCPUs (AMD EPYC).", "PBE0-D3(BJ) saddle search and vibrations, in the DFT code (8 atoms): 139 s on 4 vCPUs (AMD EPYC)."]}